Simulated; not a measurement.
{"formula": "FeCoNi4", "space_group": "P2_1/m", "property": "magnetic ground state among collinear orders", "method": {"name": "r²SCAN", "program": "dft", "known_error": "On metals of V to Ni other than oxides and halides in our tests, it told rightly whether a magnet has a net moment or is an antiferromagnet in 82 of 96, made strong magnets' net moments 14% too large on average, and gave moments to 13 of 22 that have no magnetic order. Its competing phases and elements may have used any of our builds. Put on one zero, their energies agreed within 0.13 meV per atom in nine of ten, but about one magnetic run in fifty ended in another state."}, "notes": ["The moments are spins alone, and a site's is that within a sphere whose radius is about 0.4 of its atom's shortest bond.", "A label such as Ni1 counts that element's sites, in the structure's order.", "Moments that are too large can reverse the polarisation's sign, as they do in iron.", "r²SCAN puts the magnetic metals Cr, Fe and Co too low in energy beside many of their compounds, so one that has been made can seem unstable, most of all where that element is among its competing phases.", "In our tests r²SCAN made most magnetic metals' net moments too large, a few by over half. A weak moment can be several times too large, and even a large one may not be real."], "caution": "Some of these results are doubtful; see the notes after them.", "structure": {"cell": {"a": 4.303, "b": 4.939, "c": 6.075, "beta": 90.17}, "sites": [["Fe", "2e", 0.1675, 0.25, 0.6663], ["Co", "2a", 0, 0, 0], ["Ni", "2e", 0.504, 0.25, 0.004], ["Ni", "2e", 0.8312, 0.25, 0.3384], ["Ni", "4f", 0.3326, 0.0028, 0.33]], "relaxed_in": "r²SCAN", "starting_structure": "a calculated one from the Alexandria database"}, "values": {"magnetic_order": "ferromagnetic", "kind_of_order_is_decided_in_this_method": true, "net_moment_μB_per_formula_unit": 7.54, "magnetisation_T": 1.36, "site_moments_μB": {"Fe": 3.07, "Co": 1.94, "Ni1": 0.78, "Ni2": 0.76, "Ni3": 0.75}, "spin_polarisation_at_fermi_level_percent": -73, "list_of_orders": [{"order": "parallel spins", "energy_meV_per_magnetic_atom": 0}, {"order": "spins opposed in none of the Co–Co pairs at 2.47 Å, none of the Co–Fe pairs at 2.48 Å, all of the Fe–Fe pairs at 3.50 Å and 1/3 of the Co–Fe pairs at 4.29 Å", "energy_meV_per_magnetic_atom": 65}, {"order": "spins opposed in none of the Co–Co pairs at 2.47 Å, none of the Co–Fe pairs at 2.48 Å, none of the Fe–Fe pairs at 3.50 Å and 1/3 of the Co–Fe pairs at 4.29 Å", "energy_meV_per_magnetic_atom": 70}, {"order": "spins opposed in all of the Co–Co pairs at 2.47 Å, half of the Co–Fe pairs at 2.48 Å, none of the Fe–Fe pairs at 3.50 Å and half of the Co–Fe pairs at 4.29 Å", "energy_meV_per_magnetic_atom": 96}, {"order": "Co opposed to Fe (spins opposed in none of the Co–Co pairs at 2.47 Å, all of the Co–Fe pairs at 2.48 Å, none of the Fe–Fe pairs at 3.50 Å and all of the Co–Fe pairs at 4.29 Å)", "energy_meV_per_magnetic_atom": 118}]}, "ground_state": {"method": "r²SCAN", "program": "dft", "energy_above_hull_meV_per_atom": 47}, "notes_on_the_results": {"notes": ["By their coarse meshes of k-points, the list's energies can be several meV off.", "The polarisation is averaged over about 0.1 eV, and is negative since it favours the minority spin.", "This is the lowest state found from 16 collinear starts. The list's distances and energies, per Fe or Co or Ni atom, are from rougher runs with fewer k-points, on the structure relaxed from parallel spins. With the two compared states relaxed and with the full k-points, the best other state lies 63 meV per Fe or Co or Ni atom higher. The list leaves out further states, from +95 up."]}}